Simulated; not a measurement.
{"formula": "Zn2SnGeAs4", "space_group": "I-4", "property": "second-order optical susceptibility", "method": {"name": "r²SCAN perturbation theory to third order, for the electrons at low frequency with the ions held", "program": "The DFT code, with our own scripts for the figures over directions", "known_error": "The error of these figures isn't known, since our tests against measurement counted no such run."}, "notes": ["The response has local fields but no excitons, and keeps r²SCAN's own gap, which is about 0.5 eV on its k-mesh, though a mesh can miss the band edges.", "The values leave out spin–orbit coupling."], "caution": "Some of these results are doubtful; see the notes after them.", "structure": {"cell": {"a": 5.768, "c": 11.494}, "sites": [["Zn", "2a", 0, 0, 0], ["Zn", "2c", 0, 0.5, 0.25], ["Sn", "2b", 0, 0, 0.5], ["Ge", "2d", 0, 0.5, 0.75], ["As", "8g", 0.236, 0.2392, 0.8698]], "relaxed_in": "r²SCAN", "starting_structure": "a calculated one from the Open Quantum Materials Database"}, "values": {"powder_d_pm_per_V": null, "largest_d_with_pump_and_harmonic_polarised_alike_pm_per_V": null}, "ground_state": {"method": "r²SCAN", "program": "dft", "energy_above_hull_meV_per_atom": 6, "magnetic_order": "none"}, "notes_on_the_results": {"notes": ["This run failed a check, so its figures are only in these notes, as calculated, and aren't given as values. In r²SCAN the least direct gap is only 0.48 eV, which is too small for us to rely on a response of third order.", "d = χ⁽²⁾/2 in pm/V, with x, y and z along a, b and c: d₁₄ = −260, d₃₁ = −19.8, and symmetry gives the rest.", "Kurtz and Perry's root mean square over orientations, as for a powder, is 220 pm/V. With the pump and its harmonic polarised alike, d reaches 301 pm/V, at θ = 55° from z and φ = 43° from x.", "The electrons' refractive index at low frequency is 3.697 for light polarised across c and 3.726 along it. Miller's ratio, the powder's d over the cube of the mean susceptibility of 12.7, is 0.106 pm/V. The run bounds its own numerical error at 0.13 pm/V in an entry of d.", "The remaining notes are on the crystal's structure and ground state.", "In r²SCAN, a gap as narrow as this crystal's is often half the real one, or less."]}, "run_times": {"this_property": ["r²SCAN DFPT Raman tensors and χ⁽²⁾ with their ground state (8 atoms, 4×4×4 k-mesh, 9×9×9 k-mesh for the density and further k-points of its own for the field's response): 25 min on 16 vCPUs (AMD EPYC)."]}}